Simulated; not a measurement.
{"formula": "Sc4TiSb5", "space_group": "I4/mmm", "property": "Mössbauer parameters", "of": {"nucleus": "121Sb"}, "method": {"name": "r²SCAN", "program": "dft", "known_error": "In our tests its isomer shifts missed 16 measured ones by 0.5 mm/s on average, and its quadrupole couplings missed 83 measured ones of various elements, three of them Sb's, by 10% in the median."}, "notes": ["The parameters are for atoms at rest. Velocities are for the γ ray of 37.13 keV. The coupling is eQVzz, for the ground level's tabulated quadrupole moment Q of −543 mb (Stone, IAEA, INDC(NDS)-0833, 2021). A site's number counts its element's sites in the structure's order.", "The hyperfine field rests on the calculated magnetic order, leaves out its orbital and dipolar parts, and isn't given as a value. At Sb in Pd₂MnSb it was 15% too large (Phys. Rev. C 13, OSTI 7362589).", "The isomer shift is against InSb, from the density at the nucleus by a straight line that is fitted to the measured shifts of 16 sites. In our tests that line put InSb itself at +0.47 mm/s, and not at zero. How well it ranks similar crystals hasn't been tested.", "Spin–orbit coupling is left out, which can move the gradients at and beside Sb. In our tests it moved some heavy elements' by next to nothing, and Bi's in Bi₂Se₃ by over half.", "The gradients are those of the magnetic state, whose order, uneven filling of the orbitals or slight distortion can give a site a gradient or an asymmetry that the structure's symmetry forbids.", "The remaining notes are on the crystal's structure and ground state.", "r²SCAN can give a metal moments that are too large, or that the real one lacks, and can choose the wrong order."], "structure": {"cell": {"a": 4.121, "c": 29.087}, "sites": [["Sc", "4e", 0, 0, 0.1986], ["Sc", "4e", 0, 0, 0.4006], ["Ti", "2a", 0, 0, 0], ["Sb", "2b", 0, 0, 0.5], ["Sb", "4e", 0, 0, 0.0969], ["Sb", "4e", 0, 0, 0.3]], "relaxed_in": "r²SCAN", "starting_structure": "a calculated one from the Alexandria database"}, "values": {"sites": {"Sb1": {"isomer_shift_mm_per_s": 1.14, "quadrupole_coupling_mm_per_s": 3.76, "Vzz_1e21_V_per_m2": -8.59, "asymmetry": 0.05, "Vzz_axis": "along c (towards a neighbouring Sc)", "contact_hyperfine_field_T": null}, "Sb2": {"isomer_shift_mm_per_s": 1.3, "quadrupole_coupling_mm_per_s": -1.04, "Vzz_1e21_V_per_m2": 2.37, "asymmetry": 0.16, "Vzz_axis": "along c (along its bonds to Sc and Ti)", "contact_hyperfine_field_T": null}, "Sb3": {"isomer_shift_mm_per_s": 1.31, "quadrupole_coupling_mm_per_s": -0.75, "Vzz_1e21_V_per_m2": 1.72, "asymmetry": 0.03, "Vzz_axis": "along c (towards a neighbouring Sc)", "contact_hyperfine_field_T": null}}, "mean_isomer_shift_mm_per_s": 1.27}, "ground_state": {"method": "r²SCAN", "program": "dft", "energy_above_hull_meV_per_atom": 48, "magnetic_order": "antiferromagnetic"}, "notes_on_the_results": {"notes": ["At Sb1 the calculation gives a contact hyperfine field of zero.", "At Sb2 the calculation gives a contact hyperfine field of size 1.7 T.", "At Sb3 the calculation gives a contact hyperfine field of zero.", "By Löwdin's projections, Sb1's valence shell holds 1.64 s and 3.96 p electrons, of which the p orbital along the axis of Vzz holds 1.35 electrons, and the two across it 1.31 each on average; Sb2's valence shell holds 1.61 s and 4.06 p electrons, of which the p orbital along the axis of Vzz holds 1.34 electrons, and the two across it 1.36 each on average; Sb3's valence shell holds 1.60 s and 4.08 p electrons, of which the p orbital along the axis of Vzz holds 1.36 electrons, and the two across it 1.36 each on average. These counts move charge from anions to cations, so they compare only between sites with like neighbours, and to about 0.03 electron. In our tests an imbalance of under 0.2 electron followed the gradient poorly. In a few test crystals an s electron was worth about −19 mm/s of shift, and a p electron +1."]}, "run_times": {"this_property": ["r²SCAN single point with electric field gradients, 2 runs (20 atoms, spin-polarised): 2.6 min (225 k-points) and 7.9 min (480 k-points) on 16 vCPUs (AMD EPYC).", "r²SCAN single point (20 atoms, 196 k-points, spin-polarised): 2.3 min on 16 vCPUs (AMD EPYC).", "Together these used 3.4 vCPU-hours."]}}